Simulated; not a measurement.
{"series": "Capture at the levels of C_Si–V_Si in 4H-SiC", "what_changes": "the charge", "about": "These values are gathered from the members' own records, and the series may have further members that aren't given here. A pair of members is compared in the methods that have both. The methods disagree on it if two put it in opposite orders, each by more than any stated margin, and it's otherwise too close to tell if one is within that margin. Signs are counted likewise. A percentage is null where the mean size is within the margin. Agreement between methods doesn't show that they're right.", "quantities": [{"quantity": "the level above the valence band, in eV", "methods_and_checks": ["DFT, in supercells of 120 to 224 sites, with the screened hybrid HSE06, r²SCAN with 1/ε∞ of exact exchange (DD-r²SCAN), the middle-range hybrid HISS and plain r²SCAN. Each has its own band edges and its own curves, along the line between the two charges' minima. A small v is a vacancy. HSE06's levels passed their lab check, missing 55 measured ones, mostly in Si, Ge and GaN, by 0.13 eV on average (10% of the gap), while HISS's and r²SCAN's failed it. HSE06's differences within a host missed by 0.14 eV, nearly their own mean size, its only three in oxides were about 0.4 eV too shallow, and no gate oxide or silicon nitride was checked."], "members": [{"member": "(+1/0)", "note": "It lies on the quasi-cubic site of Si and the quasi-cubic site of Si.", "HSE06": 0.94, "DD-r²SCAN": 1.09, "HISS": 0.9, "r²SCAN": 0.86}, {"member": "(0/-1)", "note": "It lies on the quasi-cubic site of Si and the quasi-cubic site of Si.", "HSE06": 2.03, "DD-r²SCAN": 2.11, "HISS": 2.06, "r²SCAN": 1.82}], "agreement": {"margin": 0.03, "all methods": {"on_each_member's_sign": {"agree": 2, "disagree": 0}, "on_each_pair's_order": {"disagree": 0}}, "DD-r²SCAN against HSE06": {"on_each_member's_sign": {"agree": 2, "disagree": 0}, "on_each_pair's_order": {"disagree": 0}, "mean_difference": 0.115, "mean_absolute_difference_as_percent_of_the_mean_size": 7.7, "mean_absolute_difference_in_changes_between_members_as_percent_of_their_mean_size": 6.4}, "HISS against HSE06": {"on_each_member's_sign": {"agree": 2, "disagree": 0}, "on_each_pair's_order": {"disagree": 0}, "mean_difference": -0.005, "mean_absolute_difference_in_changes_between_members_as_percent_of_their_mean_size": 6.4}, "r²SCAN against HSE06": {"on_each_member's_sign": {"agree": 2, "disagree": 0}, "on_each_pair's_order": {"disagree": 0}, "mean_difference": -0.145, "mean_absolute_difference_as_percent_of_the_mean_size": 9.8, "mean_absolute_difference_in_changes_between_members_as_percent_of_their_mean_size": 11.9}}}, {"quantity": "the mean of the two charges' relaxation energies, in eV", "methods_and_checks": ["DFT, in supercells of 120 to 224 sites, with the screened hybrid HSE06, r²SCAN with 1/ε∞ of exact exchange (DD-r²SCAN), the middle-range hybrid HISS and plain r²SCAN. Each has its own band edges and its own curves, along the line between the two charges' minima. A small v is a vacancy. These missed their lab check: 20 in HSE06, mostly in GaN, were too large by 0.17 eV on average (53% of their mean), as an offset and not a factor, though changes within a host were good to 28%."], "members": [{"member": "(+1/0)", "note": "It lies on the quasi-cubic site of Si and the quasi-cubic site of Si.", "HSE06": 0.34, "DD-r²SCAN": 0.34, "HISS": 0.37, "r²SCAN": 0.3}, {"member": "(0/-1)", "note": "It lies on the quasi-cubic site of Si and the quasi-cubic site of Si.", "HSE06": 0.36, "DD-r²SCAN": 0.37, "r²SCAN": 0.32}]}, {"quantity": "the classical barrier to capturing an electron, in eV, where the level is in the gap and the curves give one under 2.5", "methods_and_checks": ["DFT, in supercells of 120 to 224 sites, with the screened hybrid HSE06, r²SCAN with 1/ε∞ of exact exchange (DD-r²SCAN), the middle-range hybrid HISS and plain r²SCAN. Each has its own band edges and its own curves, along the line between the two charges' minima. A small v is a vacancy. These missed their lab check: half of 16 in HSE06 were 0.12 to 2.3 eV where the measured activation energy is under 0.09, so a high one doesn't show that the real capture is slow."], "members": [{"member": "(+1/0)", "note": "It lies on the quasi-cubic site of Si and the quasi-cubic site of Si. HSE06's is over 2.5."}, {"member": "(0/-1)", "note": "It lies on the quasi-cubic site of Si and the quasi-cubic site of Si."}]}, {"quantity": "the classical barrier to capturing a hole, in eV, where the level is in the gap and the curves give one under 2.5", "methods_and_checks": ["DFT, in supercells of 120 to 224 sites, with the screened hybrid HSE06, r²SCAN with 1/ε∞ of exact exchange (DD-r²SCAN), the middle-range hybrid HISS and plain r²SCAN. Each has its own band edges and its own curves, along the line between the two charges' minima. A small v is a vacancy. These missed their lab check: half of 16 in HSE06 were 0.12 to 2.3 eV where the measured activation energy is under 0.09, so a high one doesn't show that the real capture is slow."], "members": [{"member": "(+1/0)", "note": "It lies on the quasi-cubic site of Si and the quasi-cubic site of Si."}, {"member": "(0/-1)", "note": "It lies on the quasi-cubic site of Si and the quasi-cubic site of Si."}]}]}